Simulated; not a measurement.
{"formula": "LuFe2", "space_group": "P6_3/mmc", "property": "orbital make-up of the electronic states", "method": {"name": "r²SCAN, with Löwdin's projections of the states", "program": "our DFT code", "known_error": "In our tests on 61 crystals, our DFT code and VASP agreed within 0.05 eV on a centre and 1 point on a share nine times in ten, but another choice of orbitals often changes a share by 10 to 60% of itself, and typically moves a centre by 0.1 eV, or by 0.3 for an early metal's d and 0.7 for a metal's p."}, "notes": ["Our DFT code projects the states on free atoms' orbitals, made orthogonal by Löwdin's method, and our own script averages over energy, so counts and shares are approximate.", "A shell's centre is the mean energy of the middle 80% of its filled states, over all its element's atoms, and its marks are the means around their 10% and 90% points. Its count includes its share of the bonds, so a formally empty shell has one too.", "Energies are from the Fermi level, and states are counted down to −12 eV, or −17 for Lu 5d. A shell may have gaps between its marks, so its centre is a mean and needn't be a level. Weight in a distant band can pull a mark far out, and the centre too.", "Densities of states are of both spins, and are converged to about 5%, except beside narrow peaks and in dips. Those at the Fermi level are averaged over about 0.1 eV, so beside a steep edge they take in its tail.", "The rest of the states lies in shells that aren't named, such as most elements' outer s, or in no orbital, as between the atoms. Most metals' empty p shells aren't projected on, so their neighbours' counts and shares take in part of that weight.", "The d shell of Lu is wide enough to take in part of the neighbours' states, so its weight in the filled states and at the Fermi level can be too high.", "r²SCAN puts Lu's filled 4f levels too high, so their centre is too shallow.", "These states are calculated without spin–orbit coupling, which would split Lu 4f.", "The remaining notes are on the crystal's structure and ground state.", "r²SCAN puts the magnetic metals Cr, Fe and Co too low in energy beside many of their compounds, so one that has been made can seem unstable, most of all where that element is among its competing phases.", "r²SCAN can give a metal moments that are too large, or that the real one lacks, and can choose the wrong order."], "caution": "The crystal's structure or ground state is in some doubt; see the notes after the results.", "values": {"filled_shells": {"Lu 5d": {"electrons_per_atom": 2.4, "centre_eV": -1.87, "lower_mark_eV": -4.2, "upper_mark_eV": -0.2}, "Lu 4f": {"electrons_per_atom": 14.0, "centre_eV": -4.04, "lower_mark_eV": -4.1, "upper_mark_eV": -3.9}, "Fe 3d": {"electrons_per_atom": 6.8, "centre_eV": -2.03, "lower_mark_eV": -3.7, "upper_mark_eV": -0.5}}, "states_at_the_fermi_level_per_eV_per_atom": 0.97, "mean_states_per_eV_per_atom_in_ranges_from_the_fermi_level": {"−1.5 to 0 eV": 1.46, "−0.3 to 0 eV": 1.33, "0 to 0.3 eV": 0.61, "0 to 1.5 eV": 0.55}, "shares_at_the_fermi_level_percent": {"Fe 3d": 54, "Lu 5d": 27, "the rest": 19}, "states_at_the_fermi_level_per_eV_per_atom_of_its_element": {"Lu 5d": 0.77, "Lu 4f": 0.006, "Fe 3d": 0.79}}, "structure": {"cell": {"a": 5.119, "c": 8.338}, "sites": [["Lu", "4f", "1/3", "2/3", 0.0631], ["Fe", "2a", 0, 0, 0], ["Fe", "6h", 0.8359, 0.6718, 0.25]], "relaxed_in": "r²SCAN", "starting_structure": "a calculated one from the Materials Project"}, "ground_state": {"method": "r²SCAN", "program": "our DFT code", "energy_above_hull_meV_per_atom": 20, "magnetic_order": "ferromagnetic"}, "notes_on_the_results": {"notes": ["Within 1.5 eV of the Fermi level the density of states, per eV and atom and averaged over about 0.1 eV, is highest (2.31) at −0.60 eV. It stays above half of that from −1.08 to −0.08 eV. Within 1.5 eV of the Fermi level it is lowest (0.32) at +0.35 eV.", "The remaining notes are on the crystal's structure and ground state.", "Another structure of this formula, one from the Materials Project in space group Fd-3m, lies 15 meV per atom below the crystal."]}, "run_times": {"this_property": ["Our DFT code, r²SCAN single point with density of states (12 atoms, 320 k-points, 1,800-point k-mesh for the density of states, spin-polarised): 57 s on 16 vCPUs (AMD EPYC)."]}}